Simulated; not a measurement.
{"formula": "CuInSeS", "space_group": "Cc", "property": "point defect", "of": {"defect": "In on Cu's site"}, "method": {"name": "r²SCAN supercell at one k-point, searched from several starting structures in PBEsol, corrected for its size, and set against HSE06's band edges", "program": "VASP 6.6.1, with our DFT code for the band edges and the permittivity, and pydefect 0.10.1 for the correction"}, "notes": ["Charges from +2 to −2 were calculated, in a supercell of 48 atoms whose images lie 10.6 Å apart. There, at one mean-value k-point, away from Γ, VASP relaxed 19 defect structures with PBEsol, and then, with r²SCAN, the best at each charge that the defect held. A relaxation stops, often at its first step in the second functional, once it is predicted to gain under 4 meV more in the first or 8 meV in the second, and that gain is counted. One that runs out of steps may have up to 50 meV left. The size correction (after Kumagai and Oba) uses a static permittivity of 11.5 to 12.0 by axis, from our DFT code's perturbation theory with r²SCAN. That functional gives this crystal a direct gap of only 0.25 eV, so the permittivity is a rough one, from a coarse k-mesh that avoids the points of high symmetry.", "The remaining notes are on the crystal's structure and ground state.", "r²SCAN puts Cu's and Ag's filled d levels too high, so such a compound's gap is typically 0.6 to 1.1 eV too narrow, and can close."], "caution": "Some of these results are doubtful; see the notes after them.", "structure": {"cell": {"a": 8.006, "b": 8.007, "c": 6.958, "beta": 125.06}, "sites": [["Cu", "4a", 0, 0.1088, 0], ["In", "4a", 0.0193, 0.3709, 0.4992], ["Se", "4a", 0.3713, 0.1419, 0.2489], ["S", "4a", 0.401, 0.3873, 0.7497]], "relaxed_in": "r²SCAN", "starting_structure": "a calculated one from the Open Quantum Materials Database"}, "values": {"host_band_gap_eV": 1.0, "stable_charges": [2, 1, 0], "transition_levels": [{"charges": "+2/+1", "above_valence_band_eV": 0.96, "below_conduction_band_eV": 0.04, "kind": "shallow donor"}, {"charges": "+1/0", "above_valence_band_eV": 0.99, "below_conduction_band_eV": 0.01, "kind": "shallow donor"}], "formation_energy_with_fermi_level_at_valence_band_top_eV": {"+2": -0.52, "+1": 0.44, "0": 1.44}, "formation_energy_with_fermi_level_in_mid_gap_eV": 0.48, "growth_for_these_energies": {"favours_the_defect": "most", "chemical_potentials_from_elements_at_0_K_eV": {"In": -0.49, "Cu": 0.0}, "in_equilibrium_with": ["solid CuInSe₂ from the Materials Project", "solid InSe from the Materials Project"]}, "opposite_growth": {"chemical_potentials_from_elements_at_0_K_eV": {"In": -1.27, "Cu": 0.0}, "in_equilibrium_with": ["solid CuInS₂ from the Materials Project", "solid Cu₂InS₃ from Alexandria"], "adds_to_formation_energy_eV": 0.78}}, "ground_state": {"method": "r²SCAN", "program": "our DFT code", "energy_above_hull_meV_per_atom": 2, "magnetic_order": "none"}, "notes_on_the_results": {"notes": ["Aligned by the mean electrostatic potential, HSE06's valence-band top lies 0.63 eV below r²SCAN's, and its conduction-band bottom 0.11 eV above r²SCAN's, whose gap is 0.26 eV with the supercell's settings. Unless it is said below, a deep level stays put while those edges move, so its depth changes by that edge's shift.", "The level (+2/+1) is shallow: no deeper state of its electron was found by a search that began in PBEsol, and a hydrogen-like model with a calculated band mass of 0.1 free-electron masses binds it by roughly 0.04 eV. The level (+1/0) is shallow: no deeper state of its electron was found by a search that began in PBEsol, and a hydrogen-like model with a calculated band mass of 0.1 free-electron masses binds it by under 0.01 eV.", "At a charge of +2, it has 2 S at 2.50 Å and 2 Se at 2.60 Å, where Cu had 2 S at 2.29 Å and 2 Se at 2.45 Å.", "At a charge of 0 it or the atoms near it can rearrange, but the best such structure that was found misses being stable by 0.43 eV where it comes nearest: it has 2 S at 2.63 to 2.72 Å, 2 Se at 2.72 to 3.07 Å and 1 In at 2.88 Å, where Cu had 2 S at 2.29 Å and 2 Se at 2.45 Å, and lies 0.9 Å off the site.", "These energies put the crystal 2 meV per atom above its competing phases of other formulas, which is within the functional's error, so it is taken as level with them, which narrows the chemical potentials' range or fixes them.", "With the Fermi level at the valence-band top, the formation energy is 3.93 eV at a charge of −1 and 5.47 eV at −2. By these runs those charges are never stable, and in a larger cell the defect may not keep them.", "With the Fermi level less than 0.26 eV above the valence-band top its energy is below zero, so it would form until it had pushed the Fermi level back.", "With so narrow a gap in r²SCAN the bands are far from parabolic, so the band mass is rough, and so is a shallow level's depth. Only the nearest neighbours are listed, so longer bonds may be left out."], "on_the_method": {"known_error": "This sort of defect wasn't checked systematically, but donors' levels deeper than 0.1 eV were 0.4 eV from measured ones on average, and anion vacancies' 0.6 eV; formation energies were 0.5 eV off for Schottky and Frenkel pairs, nearly all in halides, and a like calculation of neutral oxygen vacancies was 0.8 eV off."}}, "run_times": {"this_property": ["Our DFT code, r²SCAN single point (8 atoms, 60 k-points): 11 s on 4 vCPUs (AMD EPYC).", "Our DFT code, HSE06 single point with band energies (8 atoms, 75 k-points, bands at 1 k-point): 77 s on 16 vCPUs (AMD EPYC).", "Our DFT code, r²SCAN single point with band energies (8 atoms, 5×5×5 k-mesh, bands at 4 k-points): 16 s on 4 vCPUs (AMD EPYC).", "Our DFT code, r²SCAN DFPT permittivity and Born charges with their ground state (8 atoms, 48 k-points): 2.9 min on 16 vCPUs (AMD EPYC).", "Our DFT code, r²SCAN DFPT Γ-point phonons with their ground state (8 atoms, 48 k-points): 13 min on 16 vCPUs (AMD EPYC).", "pydefect, finite-size charge corrections, 19 runs: 2 to 3 s each on 4 vCPUs, summing to 40 s.", "Its runs, timed or not, include those on the perfect crystal, and any on an element, but not those behind its hull of competing phases."]}}